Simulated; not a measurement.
{"fragment": "cyclo[C(CHCH2)CHCHCHCHCH]", "formula": "C8H8", "face": "Mo(321)", "about": "Part of a network of reactions for the thermal atomic layer deposition of Mo on itself. The slab was cut from the crystal at rev-vdW-DF2's lattice (a = 3.149 Å), and is 8.2 Å thick, with its lowest 45% of atoms held. It has narrow (110) terraces, between close-packed steps. In rev-vdW-DF2's tests of this slab with Cl, CO and an adatom, a finer k-mesh than the energies' moved an energy of adsorption by up to 0.02 eV (0.9%), a wider cell (where the site was the same) by 0.010 eV (0.5%), and more held layers by 0.007 eV (0.4%), where the percentages are of those energies' mean size.", "method": "Plane-wave PAW DFT. rev-vdW-DF2 made the structures and vibrations, from starts that learned potentials proposed, and r²SCAN+rVV10, optB88-vdW and RPBE are single points on those structures. optB88-vdW is close kin to rev-vdW-DF2, so their agreement shows little, and RPBE has no dispersion, so it binds large fragments too weakly. A star marks what is adsorbed. Each fragment is alone in its cell on a clean face, where a film that grows is crowded and rough. Energies are electronic, with no zero-point energy unless they say so. The slab is Mo66, with its lowest 30 atoms held, in a cell of 1.11 nm² by 25 Å, with a dipole correction. Its k-mesh is 2×2 shifted for structures and 3×3 for energies, which are extrapolated from a Gaussian smearing of 0.2 eV. Each energy had a search for lower electronic states. rev-vdW-DF2's also tested for a magnet, and the other methods have spin only where it found one. Free molecules and solids were relaxed in rev-vdW-DF2 too, in cells and meshes of their own, and each method has one cutoff for them and the slab. Atoms count as bonded within 1.22 times the sum of their covalent radii plus 0.1 Å, and hollows of different stacking aren't told apart. Wavenumbers are with the slab held still, so by the reduced mass the stretch of a bond to one of its atoms is too low, by up to about half where that atom is much the lighter.", "search": "The learned potential PET-MAD relaxed 112 starts, which were made by docking it at random sites. It then tried 96 changes to the lowest. Another learned potential relaxed 144 more starts. DFT relaxed 5 of the proposed structures.", "known_errors": ["Against 9 binding energies of H, O and small molecules on Ru, Rh and Ir, derived from measurements, the mean absolute error was 0.33 eV (29% of the mean size) in rev-vdW-DF2, 0.49 (43%) in r²SCAN+rVV10, 0.33 (29%) in optB88-vdW and 0.29 (25%) in RPBE. In rev-vdW-DF2, all of them were too strong. RPBE's error is mostly that of NH₃ and two alkanes, which it binds too weakly or not at all. In rev-vdW-DF2, 7 differences between them of over 0.2 eV (0.61 on average) were 25% off, and 100% had the right sign. So rev-vdW-DF2 missed our pass mark (0.2 eV and 25%, with differences under 50% off and 85% right in sign). Trends between faces are barely tested. No measured case had a halogen, a precursor or a large ligand, or was on Mo or a compound.", "A random 75 early fragments were searched again, about three times as hard and from another seed. In rev-vdW-DF2 that found a state over 0.1 eV lower (3% of a mean formation energy) in 6 of them, by at most 0.8 eV. The larger ones among them had had about 50 to 65 starts on PET-MAD, where later ones have 112."], "first_starts_that_became_something_else_on_PET-MAD": {"cyclo[C(CHCH2)CCHCHCHCH]* + H*": 7, "cyclo[C(CHCH2)CHCHCCHCH]* + H*": 6, "cyclo[C(CHCH2)CHCCHCHCH]* + H*": 5}, "adsorption_energy_eV": {"reaction": "cyclo[C(CHCH2)CHCHCHCHCH](g) → cyclo[C(CHCH2)CHCHCHCHCH]*", "rev-vdW-DF2": -3.92, "r²SCAN+rVV10": -4.44, "optB88-vdW": -3.63, "RPBE": -1.91, "range": "2.53 eV, 73% of their mean size (0.81 eV without RPBE)", "signs": "agree"}, "formation_energy_eV": {"reaction": "8 CH4(g) → cyclo[C(CHCH2)CHCHCHCHCH]* + 12 H2(g)", "rev-vdW-DF2": 4.98, "r²SCAN+rVV10": 5.68, "optB88-vdW": 5.16, "RPBE": 7.9, "range": "2.92 eV, 49% of their mean size (0.70 eV without RPBE)", "signs": "agree"}, "desorption": {"about": "Whole, by detailed balance with an ideal gas, assuming that every collision sticks with no barrier, on 15 sites a nm². It may react sooner. The adsorbate's atoms vibrate harmonically on a rigid slab, with imaginary modes and those under 50 cm⁻¹ raised to that, which understates the entropy of what is loosely bound.", "°C": [200, 300, 400], "rev-vdW-DF2_zero_point_change_on_adsorbing_eV": -0.13, "free_energy_of_adsorption_at_10_Pa_eV": {"rev-vdW-DF2": [-2.51, -2.19, -1.87], "r²SCAN+rVV10": [-3.03, -2.71, -2.39], "optB88-vdW": [-2.21, -1.89, -1.58], "RPBE": [-0.49, -0.17, 0.14]}, "log10_rate_constant_per_s": {"rev-vdW-DF2": [-22.8, -15.4, -10.2], "r²SCAN+rVV10": [-28.3, -20.0, -14.1], "optB88-vdW": [-19.6, -12.8, -8.0], "RPBE": [-1.4, 2.3, 4.9], "range": [26.9, 22.3, 19.0], "range_without_RPBE": [8.7, 7.2, 6.1]}}, "in_rev-vdW-DF2": {"bonded": "C to 2 Mo (×4); C to 1 Mo (×4)", "bonds_to_the_slab_Å": {"C1–Mo(s)": [2.3, 2.6], "C4–Mo(s)": [2.21], "C6–Mo(s)": [2.56], "C7–Mo(s)": [2.24], "C9–Mo(s)": [2.44, 2.5], "C11–Mo(s)": [2.38, 2.54], "C13–Mo(s)": [2.41, 2.42], "C15–Mo(s)": [2.21]}, "own_bonds_Å": {"C1–C4": 1.46, "C4–C6": 1.45, "C6–C7": 1.46, "C7–C9": 1.46, "C9–C11": 1.48, "C11–C13": 1.48, "C6–C15": 1.44, "C13–C15": 1.45}, "bader_charge_e": -1.52, "bader_charges_e": {"C1": -0.34, "C4": -0.2, "C6": -0.09, "C7": -0.2, "C9": -0.22, "C11": -0.24, "C13": -0.26, "C15": -0.19}, "work_function_eV": {"clean": 4.45, "with_it": 3.92}, "d_band_centre_of_the_bonded_atoms_when_clean_eV": -0.18, "largest_move_of_a_slab_atom_Å": 0.19, "wavenumbers_cm-1": "106 140 151 253 258 303 315 356 423 440 449 493 529 551 572 640 665 689 700 746 764 793 835 867 929 939 971 997 1072 1089 1110 1163 1235 1265 1300 1324 1336 1351 1359 1410 2755 2867 2945 3023 3028 3030 3044 3051", "poses_and_their_eV_above_it_on_the_structures_mesh": [["C to 2 Mo (×4); C to 1 Mo (×4)", 0.0], ["C to 2 Mo (×3); C to 1 Mo (×5)", 0.01], ["C to 3 Mo (×2); H to 1 Mo; C to 1 Mo (×3); C to 2 Mo (×3)", 0.16], ["C to 3 Mo (×2); H to 1 Mo; C to 1 Mo (×4); C to 2 Mo (×2)", 0.34]], "structure_Å": "C1 0.00 0.00 1.66; H2 0.87 -0.46 2.17; H3 -0.82 -0.76 1.61; C4 -0.36 1.33 2.15; H5 0.38 1.86 2.76; C6 -1.65 1.96 1.97; C7 -2.84 1.19 1.62; H8 -2.90 0.15 1.97; C9 -4.10 1.88 1.40; H10 -5.00 1.29 1.59; C11 -4.25 3.34 1.63; H12 -5.18 3.62 2.14; C13 -3.02 4.08 1.98; H14 -3.14 5.03 2.54; C15 -1.79 3.37 2.22; H16 -0.95 3.90 2.69; Mo(s) -0.79 -0.78 -0.70; Mo(s) 0.22 1.62 0.04; Mo(s) -1.69 3.62 0.02; Mo(s) -2.82 1.15 -0.62; Mo(s) -4.70 3.00 -0.69; Mo(s) -3.85 5.33 0.10"}, "run_times": ["a search for a fragment's poses with the learned potential PET-MAD (82 atoms): 608 s on 16 vCPUs (AMD EPYC).", "relaxations with a learned potential, and not DFT (82 atoms): 18 s on one shared H100.", "rev-vdW-DF2 relaxation of a slab, 6 runs (66 to 82 atoms): 29 to 330 s each on 16 vCPUs (AMD EPYC, Intel Xeon).", "rev-vdW-DF2 single point on a slab, with a search for lower electronic states, 4 runs (66 to 82 atoms): 16 to 631 s each on 16 vCPUs (AMD EPYC, Intel Xeon).", "r²SCAN+rVV10 single point on a slab, with a search for lower electronic states, 2 runs (66 to 82 atoms): 117 to 728 s each on 16 vCPUs (AMD EPYC, Intel Xeon).", "optB88-vdW single point on a slab, with a search for lower electronic states, 2 runs (66 to 82 atoms): 36 to 178 s each on 16 vCPUs (AMD EPYC, Intel Xeon).", "RPBE single point on a slab, with a search for lower electronic states, 2 runs (66 to 82 atoms): 34 to 157 s each on 16 vCPUs (AMD EPYC, Intel Xeon).", "rev-vdW-DF2 force constants of an adsorbate by finite differences in the DFT code, 3 runs (82 atoms): 588 to 812 s each on 16 vCPUs (AMD EPYC)."]}